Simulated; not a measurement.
{"formula": "NbV4N2", "space_group": "C2/m", "property": "electric field gradients and quadrupole couplings", "method": {"name": "r²SCAN", "program": "dft", "known_error": "In our tests on 74 crystals, 83 quadrupole couplings of various elements lay typically 10% from the measured ones, and within 25% four times in five, though small ones can be far off."}, "notes": ["The gradients are for atoms at rest. Vzz is the tensor's principal value of largest size. A coupling is the size of eQVzz/h, for the isotope's tabulated quadrupole moment Q (Stone, IAEA, INDC(NDS)-0833, 2021). A site's number counts its element's sites in the structure's order."], "caution": "Some of these results are doubtful; see the notes after them.", "structure": {"cell": {"a": 4.923, "b": 2.908, "c": 11.475, "beta": 99.79}, "sites": [["Nb", "2a", 0, 0, 0], ["V", "4i", 0.2859, 0, 0.4041], ["V", "4i", 0.4536, 0, 0.7922], ["N", "4i", 0.0834, 0, 0.6936]], "relaxed_in": "r²SCAN", "starting_structure": "a calculated one from the Alexandria database"}, "values": {"sites": {"Nb": {"Vzz_1e21_V_per_m2": 5.45, "asymmetry": 0.14, "Vzz_axis": "at 80° to its shortest bond (to V)", "isotope": "93Nb", "quadrupole_coupling_size_MHz": 42.2, "highest_NQR_line_MHz": 7.02}, "V1": {"Vzz_1e21_V_per_m2": -2.29, "asymmetry": 0.38, "isotope": "51V", "quadrupole_coupling_size_MHz": 2.89, "highest_NQR_line_MHz": 0.609}, "V2": {"Vzz_1e21_V_per_m2": -2.02, "asymmetry": 0.29, "isotope": "51V", "quadrupole_coupling_size_MHz": 2.54, "highest_NQR_line_MHz": 0.539}, "N": {"Vzz_1e21_V_per_m2": -0.56, "asymmetry": 0.55, "isotope": "14N", "quadrupole_coupling_size_MHz": 0.277, "highest_NQR_line_MHz": 0.246}}}, "ground_state": {"method": "r²SCAN", "program": "dft", "energy_above_hull_meV_per_atom": 96, "magnetic_order": "none"}, "notes_on_the_results": {"notes": ["By Löwdin's projections, Nb's d orbitals hold 4.38 electrons, and dxy + dx²−y² − (dxz + dyz)/2 − dz² is 0.00, with z along the axis of Vzz. These counts move charge from anions to cations, so they compare only between sites with like neighbours, and to about 0.03 electron. A positive imbalance makes Vzz more positive, but uneven p orbitals, which aren't counted, often outweigh it.", "At V1, V2 and N, a coarser mesh of k-points may change the gradient by up to a quarter, or by 0.04 × 10²¹ V/m² where it is small."]}, "run_times": {"this_property": ["r²SCAN single point with electric field gradients, 2 runs (7 atoms): 10 s (2,420 k-points) and 28 s (4,704 k-points) on 16 vCPUs.", "r²SCAN single point (7 atoms, 1,156 k-points): 7 s on 16 vCPUs (AMD EPYC).", "Together these used 12 vCPU-minutes."]}}